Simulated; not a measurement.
{"formula": "CoRh6Ga", "space_group": "C2/m", "property": "altermagnetism and spin splitting", "method": {"name": "r²SCAN", "program": "dft", "known_error": "Its classing of a given order agreed with a second analysis for all 137 antiferromagnets in our tests, so it is as sure as the calculated order and structure."}, "notes": ["The remaining notes are on the crystal's structure and ground state.", "r²SCAN puts the magnetic metals Cr, Fe and Co too low in energy beside many of their compounds, so one that has been made can seem unstable, most of all where that element is among its competing phases.", "r²SCAN can give a metal moments that are too large, or that the real one lacks, and can choose the wrong order."], "values": {"is_altermagnet": false, "largest_spin_moment_within_a_sphere_μB": 2.16}, "structure": {"cell": {"a": 8.367, "b": 3.805, "c": 7.609, "beta": 117.11}, "sites": [["Co", "2a", 0, 0, 0], ["Rh", "4i", 0.2511, 0, 0.8766], ["Rh", "4i", 0.2492, 0, 0.3733], ["Rh", "4i", 0.5004, 0, 0.7536], ["Ga", "2c", 0, 0, 0.5]], "relaxed_in": "r²SCAN", "starting_structure": "a calculated one from the Alexandria database"}, "ground_state": {"method": "r²SCAN", "program": "dft", "energy_above_hull_meV_per_atom": 32, "magnetic_order": "antiferromagnetic"}, "notes_on_the_results": {"notes": ["In the calculated order, spins are parallel out to 4.60 Å, and opposed in half of the Co–Co pairs at 7.07 Å and in half at 7.61 Å. The real crystal's pattern can be another.", "It isn't an altermagnet, since a translation takes one spin's atoms to the other's, which makes the two spins' bands the same at every k-point. None of the orders that were searched is one."]}}